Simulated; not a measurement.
{"formula": "BaAgSF", "space_group": "P4/nmm", "property": "Seebeck coefficient against doping and temperature", "of": {"carriers": "holes"}, "method": {"name": "Boltzmann equation at a constant relaxation time, on HSE06's bands with spin–orbit coupling, as our own script fitted them to its levels and r²SCAN's", "program": "The DFT code and BoltzTraP2 26.3.1", "known_error": "In our only tests with gaps over 1 eV in r²SCAN, on three oxides and TiCoSb, whose gaps reach 2.2 eV, it fell short of all 14 measured coefficients, typically by a third. Our checks add no k-points between the lines that a note describes, so a value can occasionally be off by several times what they show, above all where many bands cross near an edge, as in a supercell."}, "notes": ["Each mass is that of one parabolic band with as many holes and the same conductivity or Seebeck coefficient.", "While one sign of carrier conducts, the coefficient depends on how the relaxation time changes with energy, and not on its length. The second set of values has scattering in proportion to the density of states, which in doped crystals missed measurements by more, nearly always falling short, and sometimes had the wrong sign.", "The highest power factor is sought among the dopings of 10¹⁷ to 10²¹ per cm³ that give the coefficient the carriers' own sign, and leave the Fermi level within 0.5 eV of the gap.", "Doping only moves the Fermi level in the static crystal's bands, which is crude at 10²¹ per cm³. Phonon drag and polarons are left out, and whether the crystal can be so doped or so heated isn't calculated.", "The remaining notes are on the crystal's structure and ground state.", "r²SCAN puts Cu's and Ag's filled d levels too high, so such a compound's gap is typically 0.6 to 1.1 eV too narrow, and can close."], "caution": "Some of these results are doubtful; see the notes after them.", "values": {"net_doping_per_cm3": [1e+18, 1e+19, 1e+20, 1e+21], "seebeck_coefficient_microvolt_per_K": {"300 K": [628, 430, 234, 57], "600 K": [690, 491, 293, 100], "900 K": [724, 525, 327, 132]}, "seebeck_coefficient_with_scattering_by_density_of_states_microvolt_per_K": {"300 K": [597, 400, 213, 47], "600 K": [670, 472, 275, 82], "900 K": [702, 504, 305, 106]}, "seebeck_coefficient_by_axis_microvolt_per_K": {"a": {"300 K": [629, 430, 234, 57], "600 K": [690, 491, 293, 100], "900 K": [724, 525, 327, 131]}, "c": {"300 K": [null, null, null, null], "600 K": [null, null, null, null], "900 K": [null, null, null, null]}}, "conductivity_over_relaxation_time_1e18_per_ohm_m_s": {"300 K": [0.024, 0.24, 2.4, 22], "600 K": [0.022, 0.22, 2.2, 20], "900 K": [0.021, 0.2, 2.0, 18]}, "conductivity_over_relaxation_time_by_axis_1e18_per_ohm_m_s": {"a": {"300 K": [0.036, 0.36, 3.6, 33], "600 K": [0.034, 0.34, 3.3, 30], "900 K": [0.031, 0.31, 3.0, 27]}, "c": {"300 K": [null, null, null, null], "600 K": [null, null, null, null], "900 K": [null, null, null, null]}}, "fermi_level_below_the_valence_band_top_eV": {"300 K": [-0.12, -0.06, 0.0, 0.13], "600 K": [-0.3, -0.18, -0.05, 0.12], "900 K": [-0.49, -0.31, -0.13, 0.1]}, "conductivity_mass_in_electron_masses": {"300 K": [1.2, 1.2, 1.2, 1.3], "600 K": [1.3, 1.3, 1.3, 1.4], "900 K": [1.4, 1.4, 1.4, 1.5]}, "seebeck_mass_in_electron_masses": {"300 K": [2.8, 2.8, 2.8, 1.9], "600 K": [2.3, 2.3, 2.2, 1.8], "900 K": [2.0, 2.0, 2.0, 1.7]}, "highest_power_factor_over_relaxation_time_1e10_W_per_m_K2_s": {"300 K": 15, "600 K": 27, "900 K": 35}, "doping_at_that_power_factor_per_cm3": {"300 K": 2e+20, "600 K": 4e+20, "900 K": 6e+20}, "seebeck_coefficient_at_that_power_factor_microvolt_per_K": {"300 K": 167, "600 K": 175, "900 K": 179}, "gap_of_these_bands_eV": 2.51}, "structure": {"origin_choice": 2, "cell": {"a": 4.245, "c": 9.37}, "sites": [["Ag", "2a", 0.75, 0.25, 0], ["Ba", "2c", 0.25, 0.25, 0.3339], ["S", "2c", 0.25, 0.25, 0.8239], ["F", "2b", 0.75, 0.25, 0.5]], "relaxed_in": "r²SCAN", "starting_structure": "a calculated one from the Materials Project"}, "ground_state": {"method": "r²SCAN", "program": "dft", "energy_above_hull_meV_per_atom": 0, "magnetic_order": "none"}, "notes_on_the_results": {"notes": ["The bands are r²SCAN's, corrected by a fit to HSE06's own levels at 44 k-points. Near the edges the fit misses a point that is left out of it by about 1 meV, on average.", "The bands have a gap of 2.51 eV, against a gap of 1.90 eV in r²SCAN with spin–orbit coupling.", "Within 0.3 eV of their top, the valence bands have maxima at Γ (one valley) and at Γ (one valley, 0.02 eV lower).", "The sums count the calculated bands' states within 1.2 eV of the band edges, with BoltzTraP2's limit on the Fermi function's argument (fd._FD_XMAX) set to 60. For the second set, our script finds the mean squared velocity at each energy in bins of 0.005 meV, on up to eight randomly shifted k-meshes.", "BoltzTraP2 interpolated the bands from 237 k-points that symmetry leaves distinct, and misses further points near the edges by about 1 meV. The crystal's lattice planes lie up to 9.4 Å apart, so each k-point near a band edge was put on a line of 12 across the zone, at right angles to those planes. As a check, the sums were repeated with lines of half as many, and with a Fourier series that is smoother from one line to the next, each time with other random shifts. That changes the given tables of Seebeck coefficients and conductivities by 1% or less, with a coefficient's size taken as at least 86 μV/K and at most 500. The values along an axis are null wherever it conducts under 2% as well as the best, since the fit's errors of a few meV can exceed the bands' own dispersion along it.", "The values without an axis are for grains of all orientations side by side. It can conduct under 5% as well along c as it does at best, so the coefficient there is of little use."]}, "run_times": {"this_property": ["r²SCAN+SOC single point with band energies, 3 runs (8 atoms, 64 k-points): from 11 s (bands at 32 k-points) to 17 s (bands at 52 k-points) on 16 vCPUs (AMD EPYC), summing to 44 s.", "r²SCAN+SOC single point with band energies, 2 runs (8 atoms, 64 k-points): 17 s (bands at 17 k-points) and 19 s (bands at 10 k-points) on 4 vCPUs (AMD EPYC).", "Gaussian-process model of a hybrid's correction to the bands, 3 runs: 1 s each on 4 vCPUs (Intel Xeon), summing to 3 s.", "HSE06+SOC single point with band energies, 2 runs (8 atoms, 32 k-points, light settings): 51 s (bands at 15 k-points) and 57 s (bands at 19 k-points) on 16 vCPUs (AMD EPYC).", "r²SCAN+SOC single point with band energies (8 atoms, 64 k-points, bands at 102 k-points): 16 s on 16 vCPUs (Intel Xeon).", "BoltzTraP2, band interpolation and Boltzmann transport, 3 runs (8 atoms, 6 bands): from 11 s to 20 s (both of those: 237 irreducible k-points) on 4 vCPUs (AMD EPYC), summing to 42 s.", "BoltzTraP2, band interpolation and search for valleys (8 atoms, 6 bands, 141 irreducible k-points): 3 s on 4 vCPUs (AMD EPYC).", "Together these used 50 vCPU-minutes."]}}